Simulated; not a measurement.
{"formula": "Fe2(SO4)3", "space_group": "R-3", "property": "surface energy and band edges", "of": {"face": "(1 0 -1 4)", "termination": "O, with Fe2O3 at 0.24 Å beneath it as cut"}, "method": {"name": "r²SCAN+U (U = 2.5 eV on Fe) on a slab, with HSE06 for the band edges that are marked so", "program": "dft", "known_error": "Magnets with a gap are untested, and on ten faces of other crystals ionisation energies were on average 0.8 eV too low in r²SCAN and 0.4 eV off in HSE06, and up to 1.7 and 1.1 too low. No slab in those tests had a U."}, "notes": ["The slab was started in the crystal's magnetic order, and no other was tried at the face.", "The band edges are the crystal's own, and leave out the face's states in the gap.", "The moments are sizes, for each element's outermost atoms, however deep those lie. Each is within a sphere whose radius is about 0.4 of its atom's shortest bond, so a change in that bond at the face changes the value by that alone.", "The cut breaks 8.0 Fe–O (2.00 Å) bonds per nm², for the two new faces together.", "With a U, the d or f electrons at a face may have several states, and no other was sought.", "The slab is bare and stoichiometric. A learned potential (PET-OMat) chose its cut and starting positions, from which r²SCAN+U relaxed it, with its middle held. A reconstruction may have been missed.", "The remaining notes are on the crystal's structure and ground state.", "In our tests on oxides, the gap in r²SCAN with a U missed measured ones by 0.5 eV on average, and was about as often too wide as too narrow.", "r²SCAN+U can choose the wrong magnetic order, or give one to a crystal that really has none."], "caution": "Some of these results are doubtful; see the notes after them.", "structure": {"cell": {"a": 8.248, "c": 22.404}, "sites": [["Fe", "6c", 0, 0, 0.1443], ["Fe", "6c", 0, 0, 0.3498], ["S", "18f", 0.0027, 0.2904, 0.7493], ["O", "18f", 0.0113, 0.8051, 0.1939], ["O", "18f", 0.0335, 0.2069, 0.0899], ["O", "18f", 0.083, 0.2258, 0.7023], ["O", "18f", 0.0829, 0.2294, 0.3995]], "relaxed_in": "r²SCAN+U (U = 2.5 eV on Fe)", "starting_structure": "a measured one from the Crystallography Open Database", "slab": {"atoms": 170, "thickness_A": 22.0, "surface_cell": {"a": 8.25, "b": 12.1, "gamma": 90.0}}}, "values": {"surface_energy_J_per_m2": 0.6, "ionisation_energy_eV": 8.16, "electron_affinity_eV": 5.58, "ionisation_energy_hse06_eV": 9.03, "electron_affinity_hse06_eV": 5.3, "gap_at_face_eV": 2.17, "filled_surface_states_above_valence_top_eV": 0.16, "empty_surface_states_below_conduction_bottom_eV": 0.24, "tensile_surface_stress_averaged_over_directions_N_per_m": 0.4, "outer_atoms_move_out_from_slab_middle_A": {"O": 0.1}, "moment_within_spheres_of_topmost_atoms_μB": {"Fe": 3.78}, "their_moment_within_spheres_in_the_crystal_μB": {"Fe": 4.08}}, "ground_state": {"method": "r²SCAN+U", "program": "dft", "energy_above_hull_meV_per_atom": 0, "magnetic_order": "ferrimagnetic"}, "notes_on_the_results": {"notes": ["The surface stress isn't converged with thickness: a thinner slab gives 0.6 N/m.", "The remaining notes are on the crystal's structure and ground state.", "Its opposed Fe moments are equal, as in an antiferromagnet, and it counts as ferrimagnetic only because no symmetry relates their sites."]}, "run_times": {"this_property": ["The learned potential PET-OMat, first guess at the structure, which DFT may not use (34 atoms): 17 s on 4 vCPUs (AMD EPYC).", "The learned potential PET-OMat, screening and relaxations of candidate slabs, 5 runs: from 9 s (at most 96 atoms) to 24 min (at most 200 atoms, 11 faces) on 16 vCPUs, summing to 36 min.", "r²SCAN+U relaxation in a fixed cell, 8 runs (4 k-points, spin-polarised, cell with vacuum): from 44 s (68 atoms, 8 steps) to 6.4 min (170 atoms, 7 steps) on 16 vCPUs (AMD EPYC), summing to 16 min.", "r²SCAN+U single point, 14 runs (spin-polarised): from 15 s (34 atoms, 36 k-points) to 1.8 min (170 atoms, 6 k-points, cell with vacuum) on 16 vCPUs (AMD EPYC), summing to 9.8 min.", "r²SCAN+U single point with band energies, 3 runs (102 atoms, 9 k-points, spin-polarised, cell with vacuum): from 80 s (bands at 8 k-points) to 3.2 min (bands at 20 k-points) on 16 vCPUs (AMD EPYC), summing to 6.0 min.", "r²SCAN+U single point with band energies (34 atoms, 16 k-points, bands at 1 k-point, spin-polarised): 17 s on 4 vCPUs (AMD EPYC).", "HSE06 single point with band energies (34 atoms, 16 k-points, bands at 4 k-points, spin-polarised): 78 s on 16 vCPUs (AMD EPYC).", "HSE06 single point, 4 runs (spin-polarised, cell with vacuum): from 2.5 min (68 atoms, 4 k-points) to 3.4 min (102 atoms, 2 k-points) on 16 vCPUs (AMD EPYC), summing to 11 min.", "r²SCAN+U single point with band energies (170 atoms, 6 k-points, bands at 17 k-points, spin-polarised, cell with vacuum): 8.4 min on 16 vCPUs (AMD EPYC).", "r²SCAN+U single point (102 atoms, 2 k-points, spin-polarised, cell with vacuum): 34 s on 16 vCPUs (AMD EPYC).", "Together these used 24 vCPU-hours.", "These runs were for 4 cuts of its faces together."]}}